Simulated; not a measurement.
{"formula": "Ni3RhCu2", "space_group": "C2/c", "property": "magnetic ground state among collinear orders", "method": {"name": "r²SCAN", "program": "dft", "known_error": "On metals of V to Ni other than oxides and halides in our tests, it told rightly whether a magnet has a net moment or is an antiferromagnet in 82 of 96, made strong magnets' net moments 14% too large on average, and gave moments to 13 of 22 that have no magnetic order. Its competing phases and elements may have used any of our builds. Put on one zero, their energies agreed within 0.13 meV per atom in nine of ten, but about one magnetic run in fifty ended in another state."}, "notes": ["The moments are spins alone, and a site's is that within a sphere whose radius is about 0.4 of its atom's shortest bond.", "A label such as Ni1 counts that element's sites, in the structure's order.", "Moments that are too large can reverse the polarisation's sign, as they do in iron.", "In our tests r²SCAN made most magnetic metals' net moments too large, a few by over half. A weak moment can be several times too large, and even a large one may not be real."], "caution": "Some of these results are doubtful; see the notes after them.", "values": {"magnetic_order": "ferromagnetic", "kind_of_order_is_decided_in_this_method": true, "net_moment_μB_per_formula_unit": 2.36, "magnetisation_T": 0.4, "site_moments_μB": {"Ni1": 0.62, "Ni2": 0.71, "Rh": 0.42, "Cu": 0.05}, "spin_polarisation_at_fermi_level_percent": -62, "list_of_orders": [{"order": "parallel spins", "energy_meV_per_magnetic_atom": 0}, {"order": "spins opposed in all of the Ni2–Ni2 pairs at 2.49 Å and none of the Ni1–Ni1 pairs at 2.53 Å", "energy_meV_per_magnetic_atom": 13.4}, {"order": "spins opposed in all of the Ni2–Ni2 pairs at 2.49 Å and all of the Ni1–Ni1 pairs at 2.53 Å (0.4 μB on Ni and no moment on Rh)", "energy_meV_per_magnetic_atom": 31}]}, "structure": {"cell": {"a": 12.357, "b": 5.058, "c": 4.399, "beta": 90.08}, "sites": [["Ni", "4e", 0, 0.1233, 0.25], ["Ni", "8f", 0.1679, 0.3732, 0.419], ["Rh", "4e", 0, 0.6288, 0.25], ["Cu", "8f", 0.1692, 0.1212, 0.9206]], "relaxed_in": "r²SCAN", "starting_structure": "a calculated one from the Alexandria database"}, "ground_state": {"method": "r²SCAN", "program": "dft", "energy_above_hull_meV_per_atom": 58}, "notes_on_the_results": {"notes": ["By their coarse meshes of k-points, the list's energies can be several meV off.", "The polarisation is averaged over about 0.1 eV, and is negative since it favours the minority spin.", "This is the lowest state found from 15 collinear starts. The list's distances and energies, per Ni or Rh atom, are from rougher runs with fewer k-points, on the structure relaxed from parallel spins. With the two compared states relaxed and with the full k-points, the best other state lies 11.9 meV per Ni or Rh atom higher. The list leaves out further states, from +33 up."]}}